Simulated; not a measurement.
{"material": "Mg(0001) on B-ended TiB₂(0001) (aluminium diboride structure)", "family": "metal films on borides", "design": {"metal": "Mg(0001)", "substrate": "TiB2(0001):B"}, "interface": "Mg(0001) on B-ended TiB₂(0001) (aluminium diboride structure)", "metal_structure": "hcp", "model": "A clean film on a clean face, at 0 K. It is strained to a common cell with at least six of its atoms to a layer, and never to a smaller one or a multiple of that, even where the two lattices match, so it usually meets the face at many different sites. The work of adhesion is the work to part them, or twice the metal's surface energy if that is less. The contact angle follows from it by the Young–Dupré equation.", "method": "r²SCAN+rVV10 with PAW at 450 eV, in the DFT code. The learned potential PET-MAD searched for the face's reconstruction and the film's placing, and DFT relaxed the lowest that it found, with the ceramic's lower half held and the film's outer layers rigid. There is no dipole correction. Each material's crystal and surface energy, and an insulator's band edges, were calculated once beforehand, and aren't among this design's timed runs.", "check_against_measurements": {"summary": "The work of adhesion was compared with published wetting, mostly read at second hand (Samsonov 1973, Passerone 2006 and 2007, and others). Nearly all is of liquid drops, whose works were divided by 0.78, the median ratio of the liquids' measured tensions to the calculated surface energies. On 18 pairs, changes were 1.21 J/m² off, against 1.36 for predicting none. All 18 were calculated to wet fully, though 13 were measured at over 90°, perhaps on oxidised faces. Each value is then twice the metal's surface energy, whatever the substrate. With one disputed pair, Cu on TiB₂, the method is no better than predicting no change. The height is unchecked. Those pairs are all on TiB₂, ZrB₂ and HfB₂, so the other borides are unchecked, as are films of Sb, Bi and compounds.", "properties": {"work of adhesion": {"bar": "missed, with an error in a change of 1.21 J/m² where at most 0.45 was allowed, and 55% of signs right where 80% were needed", "least_change_taken_as_resolved": "1.3 J/m²"}}}, "known_limit": "The work to part is the strained film's, while the metal's surface energy is the unstrained one. The contact angle, the cap on the work of adhesion and any interface energy therefore mix the two, and may be biased where the strain changes the film's area by over 5%, as it does in this cell. The size of that bias wasn't calculated.", "caution": "Some of these results are doubtful; see the notes after them.", "work_of_adhesion_J_per_m2": 1.33, "work_to_part_J_per_m2": 4.0, "work_to_part_before_sides_relax_J_per_m2": 4.34, "work_to_part_by_PET_MAD_J_per_m2": 3.27, "given_back_as_sides_relax_J_per_m2": {"film": 0.23, "ceramic": 0.12}, "contact_angle_degrees": 0, "metal_surface_energy_J_per_m2": 0.66, "ceramic_surface_energy_mean_of_both_faces_J_per_m2": 4.68, "first_layer_above_highest_ceramic_atom_angstrom": 1.75, "first_layer_to_nearest_ceramic_atom": {"Mg–Ti": {"least_angstrom": 3.34, "mean_angstrom": 3.35, "film_atoms": 7, "film_atoms_near_the_least": 7, "near_means_within_angstrom": 0.35}, "Mg–B": {"least_angstrom": 2.44, "mean_angstrom": 2.46, "film_atoms": 7, "film_atoms_near_the_least": 7, "near_means_within_angstrom": 0.35}}, "in_the_top_angstrom_of_a_cell_of_the_bare_face": "2 B", "area_angstrom2": 55.4, "film_principal_strains": [-0.0507, -0.0507], "angle_as_laid_between_film_shortest_in_plane_bond_and_face_shortest_repeat_degrees": 21.8, "k_mesh": [4, 4, 1], "structure_relaxed_by_PET_MAD": {"cell_angstrom": [[-7.556, 2.618, 0.0], [1.511, -7.853, 0.0], [0.0, 0.0, 28.658]], "elements": ["Ti", "Ti", "Ti", "Ti", "Ti", "Ti", "Ti", "B", "B", "B", "B", "B", "B", "B", "B", "B", "B", "B", "B", "B", "B", "Ti", "Ti", "Ti", "Ti", "Ti", "Ti", "Ti", "B", "B", "B", "B", "B", "B", "B", "B", "B", "B", "B", "B", "B", "B", "Ti", "Ti", "Ti", "Ti", "Ti", "Ti", "Ti", "B", "B", "B", "B", "B", "B", "B", "B", "B", "B", "B", "B", "B", "B", "Mg", "Mg", "Mg", "Mg", "Mg", "Mg", "Mg", "Mg", "Mg", "Mg", "Mg", "Mg", "Mg", "Mg", "Mg", "Mg", "Mg", "Mg", "Mg", "Mg", "Mg", "Mg", "Mg", "Mg", "Mg", "Mg", "Mg", "Mg"], "positions_angstrom": [[-3.022, -5.235, 5.5], [-4.534, -2.617, 5.5], [-6.045, 0.0, 5.5], [0.0, -5.235, 5.5], [-1.511, -2.617, 5.5], [-3.022, 0.0, 5.5], [-6.045, -5.235, 5.5], [-3.022, -3.49, 7.03], [-4.534, -0.872, 7.03], [-6.045, 1.745, 7.03], [0.0, -3.49, 7.03], [-1.511, -0.872, 7.03], [-1.511, -6.108, 7.03], [-6.045, -3.49, 7.03], [-1.511, -4.363, 7.03], [-3.022, -1.745, 7.03], [-4.534, 0.873, 7.03], [-6.045, -1.745, 7.03], [0.0, -1.745, 7.03], [0.0, -6.98, 7.03], [-4.534, -4.363, 7.03], [-3.022, -5.235, 8.648], [-4.534, -2.618, 8.648], [-6.045, -0.0, 8.648], [-0.0, -5.235, 8.648], [-1.511, -2.618, 8.648], [-3.022, -0.0, 8.648], [0.0, 0.0, 8.648], [-3.022, -3.491, 10.259], [-4.533, -0.873, 10.259], [-6.044, 1.745, 10.259], [0.001, -3.49, 10.259], [-1.51, -0.873, 10.259], [-1.51, -6.108, 10.259], [-6.044, -3.49, 10.26], [-1.51, -4.362, 10.259], [-3.022, -1.745, 10.259], [-4.533, 0.873, 10.258], [-6.044, -1.745, 10.258], [0.001, -1.745, 10.259], [0.001, -6.98, 10.259], [-4.533, -4.362, 10.259], [-3.02, -5.236, 11.881], [-4.532, -2.618, 11.884], [-6.044, -0.0, 11.881], [0.002, -5.236, 11.884], [-1.51, -2.618, 11.884], [-3.021, -0.001, 11.883], [0.002, 0.001, 11.882], [-3.017, -3.492, 13.485], [-4.535, -0.874, 13.484], [-6.042, 1.746, 13.485], [-0.0, -3.49, 13.488], [-1.509, -0.87, 13.483], [-1.507, -6.111, 13.488], [-6.042, -3.487, 13.487], [-1.508, -4.364, 13.488], [-3.019, -1.745, 13.489], [-4.532, 0.868, 13.484], [-6.043, -1.744, 13.486], [-0.001, -1.742, 13.483], [0.003, -6.981, 13.487], [-4.526, -4.361, 13.485], [-4.574, -7.852, 15.182], [-9.078, -5.26, 15.201], [-10.55, -2.644, 15.185], [-6.031, -5.194, 15.184], [-7.552, -2.623, 15.21], [-7.558, -7.837, 15.202], [-3.003, -10.466, 15.199], [-3.812, -7.828, 17.993], [-6.267, -6.031, 17.972], [-8.622, -4.056, 17.9], [-11.055, -2.191, 18.013], [-5.849, -2.986, 17.886], [-6.67, -8.965, 17.886], [-9.06, -7.085, 17.862], [-5.609, -7.59, 20.596], [-7.984, -5.721, 20.596], [-10.359, -3.851, 20.596], [-5.177, -4.599, 20.596], [-7.552, -2.729, 20.596], [-8.416, -8.712, 20.596], [-3.234, -9.46, 20.596], [-3.882, -7.84, 23.158], [-6.257, -5.97, 23.158], [-8.632, -4.1, 23.158], [-11.006, -2.231, 23.158], [-5.825, -2.978, 23.158], [-6.688, -8.962, 23.158], [-9.063, -7.092, 23.158]]}, "structure_relaxed_by_DFT": {"cell_angstrom": [[-7.556, 2.618, 0.0], [1.511, -7.853, 0.0], [0.0, 0.0, 28.658]], "elements": ["Ti", "Ti", "Ti", "Ti", "Ti", "Ti", "Ti", "B", "B", "B", "B", "B", "B", "B", "B", "B", "B", "B", "B", "B", "B", "Ti", "Ti", "Ti", "Ti", "Ti", "Ti", "Ti", "B", "B", "B", "B", "B", "B", "B", "B", "B", "B", "B", "B", "B", "B", "Ti", "Ti", "Ti", "Ti", "Ti", "Ti", "Ti", "B", "B", "B", "B", "B", "B", "B", "B", "B", "B", "B", "B", "B", "B", "Mg", "Mg", "Mg", "Mg", "Mg", "Mg", "Mg", "Mg", "Mg", "Mg", "Mg", "Mg", "Mg", "Mg", "Mg", "Mg", "Mg", "Mg", "Mg", "Mg", "Mg", "Mg", "Mg", "Mg", "Mg", "Mg", "Mg", "Mg"], "positions_angstrom": [[-3.022, -5.235, 5.5], [-4.534, -2.617, 5.5], [-6.045, 0.0, 5.5], [0.0, -5.235, 5.5], [-1.511, -2.617, 5.5], [-3.022, 0.0, 5.5], [-6.045, -5.235, 5.5], [-3.022, -3.49, 7.03], [-4.534, -0.872, 7.03], [-6.045, 1.745, 7.03], [0.0, -3.49, 7.03], [-1.511, -0.872, 7.03], [-1.511, -6.108, 7.03], [-6.045, -3.49, 7.03], [-1.511, -4.363, 7.03], [-3.022, -1.745, 7.03], [-4.534, 0.873, 7.03], [-6.045, -1.745, 7.03], [0.0, -1.745, 7.03], [0.0, -6.98, 7.03], [-4.534, -4.363, 7.03], [-3.022, -5.235, 8.648], [-4.534, -2.618, 8.648], [-6.045, 0.0, 8.648], [0.0, -5.235, 8.648], [-1.511, -2.618, 8.648], [-3.022, 0.0, 8.648], [0.0, 0.0, 8.648], [-3.022, -3.49, 10.256], [-4.534, -0.873, 10.256], [-6.045, 1.745, 10.256], [0.0, -3.49, 10.256], [-1.511, -0.873, 10.256], [-1.511, -6.108, 10.256], [-6.045, -3.49, 10.256], [-1.511, -4.362, 10.256], [-3.022, -1.745, 10.257], [-4.533, 0.873, 10.256], [-6.045, -1.745, 10.256], [-0.0, -1.745, 10.256], [0.0, -6.98, 10.256], [-4.534, -4.362, 10.256], [-3.022, -5.235, 11.866], [-4.534, -2.617, 11.87], [-6.044, -0.0, 11.866], [0.0, -5.235, 11.871], [-1.511, -2.617, 11.87], [-3.022, 0.0, 11.869], [0.0, 0.0, 11.867], [-3.02, -3.492, 13.466], [-4.536, -0.873, 13.467], [-6.044, 1.746, 13.466], [0.001, -3.489, 13.468], [-1.509, -0.87, 13.467], [-1.51, -6.108, 13.466], [-6.043, -3.489, 13.468], [-1.512, -4.363, 13.466], [-3.022, -1.745, 13.47], [-4.536, 0.871, 13.466], [-6.045, -1.743, 13.467], [-0.001, -1.742, 13.467], [0.001, -6.981, 13.467], [-4.531, -4.362, 13.466], [-4.573, -7.849, 15.207], [-9.082, -5.259, 15.227], [-10.551, -2.645, 15.203], [-6.029, -5.195, 15.212], [-7.555, -2.623, 15.238], [-7.557, -7.836, 15.232], [-3.005, -10.47, 15.227], [-3.823, -7.836, 18.006], [-6.267, -6.034, 17.988], [-8.633, -4.065, 17.938], [-11.054, -2.205, 18.017], [-5.847, -3.006, 17.921], [-6.669, -8.97, 17.927], [-9.066, -7.089, 17.897], [-5.608, -7.585, 20.59], [-7.983, -5.715, 20.59], [-10.358, -3.845, 20.59], [-5.177, -4.593, 20.59], [-7.552, -2.724, 20.59], [-8.415, -8.707, 20.59], [-3.234, -9.454, 20.59], [-3.881, -7.834, 23.152], [-6.256, -5.964, 23.152], [-8.631, -4.095, 23.152], [-11.006, -2.225, 23.152], [-5.824, -2.973, 23.152], [-6.688, -8.956, 23.152], [-9.063, -7.086, 23.152]]}, "work_of_adhesion_is_capped": "The calculated work to part is larger than the metal's own work of cohesion, so the work of adhesion is the latter. The work to part is the interface's, and a margin of under about 0.1 J/m² doesn't settle which would break first.", "notes_on_the_results": {"warnings": ["The first layer's atoms have moved sideways against one another by 1.0 Å in rms, so that layer has turned or rearranged under the rest of the film, and the results are for that structure. In PET-MAD this placing takes 3.27 J/m² to part, against a median of 3.27 for all 16.", "Relaxed from where they part, the two sides would give 4.20 J/m². The work to part is less, since a side lies lower when it's relaxed as it was first made."]}, "run_times": ["search of a film's placings with PET-MAD (91 atoms): 57 s on 16 vCPUs (AMD EPYC).", "r²SCAN+rVV10 relaxation of a slab, 5 runs (28 to 91 atoms): 28 to 210 s each on 16 vCPUs (AMD EPYC, Intel Xeon)."]}